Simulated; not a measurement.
{"material": "AlN with Be on 25% of the cation sites and Sn on 25% of the cation sites, stress-free", "wanted": "its permittivity, stiffness and piezoelectric constants", "series": ["AlN with 12 Be on cation sites and 12 X on cation sites, in a cell of 48 formula units, stress-free: the element X changes", "AlN with n Be on cation sites and n Sn on cation sites, in a cell of 48 formula units, stress-free: the number n changes", "AlN with 12 X on cation sites and 12 Sn on cation sites, in a cell of 48 formula units, stress-free: the element X changes"], "method": "Plane-wave PAW DFT in our DFT code, at 0 K, in a neutral periodic cell of 48 formula units, Al24Be12Sn12N48, with a smooth cutoff centred at 570 eV (510 in HSE06). Structures were searched with the learned potential PET-MAD, and relaxed on the forces of r²SCAN+rVV10. The cations are in one fixed quasi-random arrangement. The cell's a and c are relaxed, and it keeps its hexagonal shape. Values in r²SCAN, PBEsol, LDA and HSE06 are each relaxed again in that functional, on its own lattice. Gaps are between the last filled and the first empty level on four k-points that include Γ, after a search for lower electronic states. Optical permittivities and Born charges are by perturbation theory, on k-points that our DFT code refines. The ions' harmonic response, the stiffness and the Berry phases are by finite differences on the k-point (¼, ¼, ¼), and in HSE06 on those four points.", "definitions": "Permittivities are relative and at fixed strain, stiffnesses are at fixed field, and piezoelectric constants are the proper ones. All are those of one domain, with no part from moving walls, hopping defects or a change of phase. Axis 3 is c, from a cation to the anion that it bonds along c, and the tensors are averaged about it. d33f = e33/C33 and e31f = e31 − e33·C13/C33 are a clamped film's, kt² = e33²/(e33² + ε₀·ε33·C33), and the sound speed is the longitudinal one at open circuit. The effective polar frequency is that at which one vibration with all the Born charges' strength would give the ions' part of the permittivity. The shifts are means along axis 3, for a field or a strain along it, and linearity is tested only there. Coordinations are Hoppe's effective ones.", "known_errors": ["Mean errors of r²SCAN+rVV10 against measurements at room temperature, with marks that were set beforehand: undoped wurtzites' stiffness, 5% on 15 values (mark 10%); undoped wurtzites' piezoelectric constants, 17% on 6 values (mark 20%); undoped wurtzites' static permittivity, 8% on 5 values (mark 15%); AlScN's stiffness, 5% on 14 values (mark 10%) and 8% on 6 changes with doping (mark 50%); AlScN's piezoelectric constants e, 10% on 11 values (mark 20%) and 22% on 2 changes with doping (mark 50%); AlScN's piezoelectric constants d, 13% on 7 values (mark 30%); d33 in wurtzite alloys other than AlScN, 57% on 4 values (mark 30%), which misses; their gain in d33, 37% on 6 changes with doping (mark 50%); AlN alloys' coupling, 36% on 7 values (mark 30%) and 65% on 2 changes with doping (mark 50%), which misses; AlN alloys' sound speed, 6% on 5 values (mark 7%) and 20% on 3 changes with doping (mark 50%); AlN alloys' static permittivity, 19% on 8 values (mark 20%); wurtzites' optical permittivity, 12% on 11 values (mark 10%) and 37% on 5 changes with doping (mark 50%), which misses.", "For AlN and its alloys alone, the sizes were off by these amounts: static permittivity −35 to +15% (9 values); constants e −13 to +24% (14 values); constants d −22 to +28% (9 values); coupling −4 to +94% (7 values); stiffness −16 to +14% (19 values); optical permittivity −6 to −3% (3 values).", "Most alloys' measured values are films' or resonators', and laboratories differ by up to about half, so that error may not all be the method's. Strained films, GaN's piezoelectric constants and hosts other than AlN, GaN and ZnO weren't checked against measurements.", "Against denser k-meshes, in three alloys, the semilocal permittivities, stiffnesses and e33 moved by 0.2% at most, and the shears' e by under 2%.", "In 8 polar cells VASP, along our DFT code's patterns of shifts, differed on average by 12.6% in the ions' part of ε33, 1.2% in e33 and 0.3% in C33.", "In 12 nitride alloys, the standard deviation between two or three quasi-random arrangements was 0 to 8% in e33, 1 to 12% in d33f and 0 to 5% in ε33."], "phases": {"wurtzite": {"static_permittivity_33": {"r²SCAN+rVV10": 12.22, "r²SCAN": 12.27, "PBEsol": 12.95, "LDA": 12.57, "HSE06": 11.92}, "static_permittivity_11": {"r²SCAN+rVV10": 10.48, "r²SCAN": 10.55, "PBEsol": 11.16, "LDA": 10.84, "HSE06": 10.29}, "optical_permittivity_33": {"r²SCAN+rVV10": 5.32, "r²SCAN": 5.3, "PBEsol": 5.9, "LDA": 5.75, "HSE06": 5.07}, "optical_permittivity_11": {"r²SCAN+rVV10": 5.12, "r²SCAN": 5.1, "PBEsol": 5.66, "LDA": 5.53, "HSE06": 4.89}, "e33_C_per_m2": {"r²SCAN+rVV10": 1.62, "r²SCAN": 1.56, "PBEsol": 1.63, "LDA": 1.72, "HSE06": 1.6}, "e31_C_per_m2": {"r²SCAN+rVV10": -0.55, "r²SCAN": -0.5, "PBEsol": -0.62, "LDA": -0.66, "HSE06": -0.52}, "e15_C_per_m2": {"r²SCAN+rVV10": -0.23, "r²SCAN": -0.19, "PBEsol": -0.29, "LDA": -0.33, "HSE06": -0.21}, "d33_pm_per_V": {"r²SCAN+rVV10": 7.0, "r²SCAN": 6.7, "PBEsol": 7.6, "LDA": 7.8, "HSE06": 6.9}, "d31_pm_per_V": {"r²SCAN+rVV10": -2.9, "r²SCAN": -2.8, "PBEsol": -3.4, "LDA": -3.5, "HSE06": -2.9}, "d15_pm_per_V": {"r²SCAN+rVV10": -2.4, "r²SCAN": -1.9, "PBEsol": -3.2, "LDA": -3.5, "HSE06": -2.1}, "d33f_pm_per_V": {"r²SCAN+rVV10": 5.06, "r²SCAN": 4.9, "PBEsol": 5.33, "LDA": 5.37, "HSE06": 4.99}, "e31f_C_per_m2": {"r²SCAN+rVV10": -1.08, "r²SCAN": -1.0, "PBEsol": -1.17, "LDA": -1.25, "HSE06": -1.04}, "thickness_coupling_kt2_percent": {"r²SCAN+rVV10": 7.0, "r²SCAN": 6.6, "PBEsol": 7.0, "LDA": 7.7, "HSE06": 7.0}, "C33_GPa": {"r²SCAN+rVV10": 320, "r²SCAN": 317, "PBEsol": 305, "LDA": 321, "HSE06": 321}, "C11_GPa": {"r²SCAN+rVV10": 324, "r²SCAN": 320, "PBEsol": 304, "LDA": 320, "HSE06": 323}, "C12_GPa": {"r²SCAN+rVV10": 113, "r²SCAN": 109, "PBEsol": 108, "LDA": 115, "HSE06": 111}, "C13_GPa": {"r²SCAN+rVV10": 105, "r²SCAN": 102, "PBEsol": 103, "LDA": 110, "HSE06": 106}, "C44_GPa": {"r²SCAN+rVV10": 98, "r²SCAN": 98, "PBEsol": 90, "LDA": 94, "HSE06": 100}, "sound_speed_along_c_km_per_s": {"r²SCAN+rVV10": 8.67, "r²SCAN": 8.63, "PBEsol": 8.48, "LDA": 8.61, "HSE06": 8.67}, "gap_eV": {"r²SCAN+rVV10": 2.06, "r²SCAN": 2.08, "PBEsol": 1.56, "LDA": 1.68, "HSE06": 2.94}, "lattice_constants_A": {"r²SCAN+rVV10": [3.144, 5.029], "r²SCAN": [3.149, 5.037], "PBEsol": [3.146, 5.04], "LDA": [3.12, 4.999], "HSE06": [3.143, 5.021]}, "what_explains_them_in_r²SCAN+rVV10": {"c_over_a": 1.6, "mean_u": 0.3807, "least_and_most_buckling_of_a_column_A": [0.42, 0.75], "volume_per_cation_site_A3": 21.52, "density_g_per_cm3": 4.586, "by_element": {"Al": {"coordination": 4.0, "bond_A": 1.893, "bader_charge_e": 2.49, "born_charge_11_33_e": [2.58, 2.69], "shift_against_N_pm_per_MV_per_cm": 0.23, "shift_against_N_pm_per_percent_of_strain": 0.88}, "Be": {"coordination": 3.7, "bond_A": 1.799, "bader_charge_e": 1.73, "born_charge_11_33_e": [1.84, 1.89], "shift_against_N_pm_per_MV_per_cm": 0.26, "shift_against_N_pm_per_percent_of_strain": -0.06}, "Sn": {"coordination": 4.0, "bond_A": 2.048, "bader_charge_e": 2.03, "born_charge_11_33_e": [3.21, 3.7], "shift_against_N_pm_per_MV_per_cm": 0.4, "shift_against_N_pm_per_percent_of_strain": 1.74}, "N": {"coordination": 3.8, "bond_A": 1.898, "bader_charge_e": -2.19, "born_charge_11_33_e": [-2.55, -2.74]}}, "largest_shear_stress_that_the_held_shape_leaves_GPa": 0.6, "effective_polar_frequency_11_33_per_cm": [550, 516], "ions'_part_of_the_permittivity_33": {"linear": 6.9, "between fields of ±1 MV/cm": 6.89}, "with_the_ions_clamped": {"e33_C_per_m2": -0.5, "C33_GPa": 449}, "ions'_part_of_e33_C_per_m2": {"linear": 2.13, "between strains of ±0.5%": 2.12}}}}, "changes": {"from": "AlN, stress-free", "the wurtzite phase's static permittivity along c": {"r²SCAN+rVV10": 3.07, "r²SCAN": 3.1, "PBEsol": 3.16, "LDA": 3.04, "HSE06": 2.77, "methods_agree_on_the_sign": "yes"}, "the wurtzite phase's e33, in C/m²": {"r²SCAN+rVV10": 0.11, "r²SCAN": 0.1, "PBEsol": 0.04, "LDA": 0.08, "HSE06": 0.07, "methods_agree_on_the_sign": "yes"}, "the wurtzite phase's d33 with its plane clamped, in pm/V": {"r²SCAN+rVV10": 1.14, "r²SCAN": 1.09, "PBEsol": 0.85, "LDA": 0.94, "HSE06": 0.97, "methods_agree_on_the_sign": "yes"}, "the wurtzite phase's thickness coupling kt², in %": {"r²SCAN+rVV10": 0.2, "r²SCAN": 0.2, "PBEsol": -0.6, "LDA": -0.2, "HSE06": -0.1, "methods_agree_on_the_sign": "no"}, "the wurtzite phase's C33, in GPa": {"r²SCAN+rVV10": -64, "r²SCAN": -67, "PBEsol": -49, "LDA": -50, "HSE06": -60, "methods_agree_on_the_sign": "yes"}}, "r²SCAN+rVV10_structure_of_the_wurtzite_phase": {"cell_A": [[9.431, 0.0, 0.0], [0.0, 10.89, 0.0], [0.0, 0.0, 10.058]], "fractional_positions": {"Al": "0.0036 0.0074 0.0104; 0.1661 0.2424 0.0064; 0.0058 0.0075 0.4882; 0.1656 0.2424 0.4963; 0.0118 0.1682 0.7474; 0.1797 0.4064 0.7535; 0.0033 0.6740 0.2525; 0.0040 0.4957 0.5076; 0.9998 0.6580 0.7474; 0.3155 0.1601 0.2518; 0.4910 0.4068 0.2470; 0.4935 0.2406 0.5158; 0.4841 0.9278 0.2432; 0.4827 0.9361 0.7544; 0.8369 0.2385 0.9908; 0.6683 0.0001 0.4985; 0.8403 0.2429 0.5080; 0.6632 0.1672 0.7480; 0.8305 0.4093 0.7474; 0.6613 0.4957 0.9881; 0.8446 0.9205 0.2423; 0.6667 0.4906 0.5143; 0.8373 0.7512 0.4994; 0.6713 0.6585 0.7552", "Be": "0.0135 0.1605 0.2513; 0.1723 0.4002 0.2503; 0.1680 0.9361 0.2482; 0.1792 0.9603 0.7569; 0.3252 0.0112 0.0015; 0.3230 0.0172 0.5082; 0.3242 0.1622 0.7455; 0.4961 0.4151 0.7581; 0.3364 0.4879 0.9956; 0.3261 0.6485 0.7637; 0.6666 0.9958 0.0015; 0.8351 0.7555 0.0021", "Sn": "0.0092 0.4974 0.9954; 0.1624 0.7683 0.9761; 0.1649 0.7725 0.5200; 0.4901 0.2442 0.9761; 0.5019 0.7599 0.9744; 0.3185 0.6568 0.2316; 0.3328 0.4874 0.5097; 0.5025 0.7641 0.5169; 0.6661 0.1569 0.2469; 0.8468 0.4071 0.2543; 0.6719 0.6678 0.2423; 0.8404 0.9190 0.7593", "N": "0.0070 0.0065 0.1964; 0.1576 0.2515 0.1941; 0.9970 0.1695 0.4328; 0.1559 0.4097 0.4314; 0.0164 0.0038 0.6809; 0.1724 0.2489 0.6845; 0.0014 0.1670 0.9350; 0.1848 0.4072 0.9394; 0.0185 0.5074 0.1999; 0.1534 0.7665 0.1897; 0.9964 0.6623 0.4413; 0.1756 0.9360 0.4290; 0.0026 0.4914 0.6967; 0.1745 0.7296 0.7143; 0.9794 0.6739 0.9329; 0.1698 0.9443 0.9274; 0.3227 0.0017 0.1805; 0.4869 0.2462 0.1890; 0.3340 0.1664 0.4399; 0.5133 0.4067 0.4357; 0.3257 0.0080 0.6800; 0.4978 0.2537 0.7025; 0.3143 0.1553 0.9278; 0.4938 0.4275 0.9337; 0.3266 0.4784 0.1848; 0.4946 0.7595 0.1880; 0.3334 0.6675 0.4397; 0.4993 0.9317 0.4332; 0.3428 0.4986 0.7079; 0.5011 0.7517 0.7192; 0.3287 0.6482 0.9427; 0.4990 0.9409 0.9402; 0.6654 0.9824 0.1821; 0.8491 0.2366 0.1800; 0.6688 0.1675 0.4524; 0.8346 0.4135 0.4570; 0.6583 0.0017 0.6846; 0.8359 0.2443 0.6936; 0.6770 0.1519 0.9382; 0.8253 0.4068 0.9389; 0.6589 0.4879 0.1817; 0.8471 0.7538 0.1823; 0.6741 0.6578 0.4487; 0.8348 0.9148 0.4387; 0.6652 0.4958 0.6974; 0.8347 0.7396 0.6844; 0.6857 0.6633 0.9448; 0.8330 0.9134 0.9608"}}, "run_times": ["one phase's search with PET-MAD, and its r²SCAN+rVV10 relaxations in our DFT code, 2 runs (96 atoms): 105 to 160 s each on 8 vCPUs (AMD EPYC).", "r²SCAN+rVV10 relaxations and responses to fields and strains, for 1 phase, in our DFT code (96 atoms): 1,029 s on 16 vCPUs (AMD EPYC).", "the phases relaxed again in r²SCAN, in our DFT code, with steps from PET-MAD (96 atoms): 37 s on 8 vCPUs (AMD EPYC).", "r²SCAN relaxations and responses to fields and strains, for 1 phase, in our DFT code (96 atoms): 1,374 s on 16 vCPUs (Intel Xeon).", "the phases relaxed again in PBEsol, in our DFT code, with steps from PET-MAD (96 atoms): 52 s on 8 vCPUs (AMD EPYC).", "PBEsol relaxations and responses to fields and strains, for 1 phase, in our DFT code (96 atoms): 453 s on 16 vCPUs (AMD EPYC).", "the phases relaxed again in LDA, in our DFT code, with steps from PET-MAD (96 atoms): 35 s on 8 vCPUs (AMD EPYC).", "LDA relaxations and responses to fields and strains, for 1 phase, in our DFT code (96 atoms): 427 s on 16 vCPUs (AMD EPYC).", "HSE06 relaxations and responses to fields and strains, for 1 phase, in our DFT code (96 atoms): 9,244 s on 16 vCPUs (Intel Xeon)."]}